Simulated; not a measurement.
{"formula": "PuBr4", "space_group": "C2/c", "property": "band gap", "method": {"name": "HSE06, without phonons or spin–orbit coupling", "program": "dft", "known_error": "We have no test on such magnets, and in our tests on four magnetic dioxides of actinides HSE06 missed the measured gap by 0.3 eV on average."}, "notes": ["Spin–orbit coupling, which is left out, splits a partly filled f shell, and may change this gap markedly.", "The remaining notes are on the crystal's structure and ground state.", "A partly filled 5f shell has several states in r²SCAN, and a calculation can end in one that is up to 0.1 eV per atom above the lowest, with another gap and another ranking of the magnetic orders.", "r²SCAN puts the filled 5f levels of plutonium too high and the empty ones too low, so the real gap may be much wider than r²SCAN's, as it was by 1.5 to 2 eV in our tests of three dioxides.", "r²SCAN+rVV10 can choose the wrong magnetic order, or give one to a crystal that really has none."], "caution": "The crystal's structure or ground state is in some doubt; see the notes after the results.", "values": {"band_gap_eV": 1.55, "gap_type": "direct", "valence_top_at": "Γ", "conduction_bottom_at": "Γ", "least_direct_gap_eV": 1.55, "band_gap_with_spin_orbit_eV": null}, "structure": {"cell": {"a": 12.575, "b": 7.648, "c": 7.282, "beta": 89.88}, "sites": [["Pu", "4e", 0, 0.1497, 0.25], ["Br", "8f", 0.12, 0.1208, 0.9242], ["Br", "8f", 0.1327, 0.3812, 0.3897]], "relaxed_in": "r²SCAN+rVV10", "starting_structure": "a calculated one from the Open Quantum Materials Database"}, "ground_state": {"method": "r²SCAN+rVV10", "program": "dft", "energy_above_hull_meV_per_atom": 44, "band_gap_eV": 0.69, "band_gap_with_spin_orbit_eV": 0.74, "magnetic_order": "ferromagnetic", "kind_of_order_is_decided_in_this_method": false}, "notes_on_the_results": {"notes": ["Both edges belong to the majority spin.", "HSE06 with spin–orbit coupling isn't set up here for magnets. The change that the coupling makes in r²SCAN+rVV10 would leave a gap of 1.60 eV, but what it does to this partly filled shell there needn't hold in HSE06.", "The remaining notes are on the crystal's structure and ground state.", "The crystal lies 44 meV per atom above another structure of this formula, one built by analogy with a form of ThBr₄, in space group C2/c too but 16% smaller in volume.", "The ground state's moments on plutonium are the spins alone, without the orbital moments that spin–orbit coupling brings. The real moments on plutonium, and their order, may be quite different, or they may vanish.", "The magnetic order is undecided, since the lowest states are too close to rank with confidence.", "The gap depends on the order: in r²SCAN+rVV10 and on the same k-points, another state, with opposed spins and no net moment, has a gap that is 0.10 eV wider."]}, "run_times": {"this_property": ["HSE06 single point with band energies, 2 runs (10 atoms, 3×3×3 k-mesh, bands at 8 k-points, spin-polarised): 4.5 to 8.9 min each on 16 vCPUs (Intel Xeon).", "PBEsol+U single point, 2 runs (10 atoms, 9 k-points, spin-polarised): 8 to 25 s each on 4 vCPUs (Intel Xeon).", "PBEsol+U search for the lowest filling of the orbitals (10 atoms, 9 k-points, spin-polarised, light settings): 87 s on 4 vCPUs (Intel Xeon).", "Together these used 3.7 vCPU-hours."]}}